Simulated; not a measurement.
{"formula": "Ca2Bi2O2S3", "space_group": "C2/m", "property": "surface energy and band edges", "of": {"face": "(0 0 1)", "termination": "CaO, with S at 0.76 Å beneath it as cut"}, "method": {"name": "r²SCAN on a slab", "program": "dft"}, "notes": ["The cut breaks 8.0 Ca–O (2.28 Å) bonds per nm², for the two new faces together.", "The slab is bare and stoichiometric. A learned potential (PET-OMat) chose its cut and starting positions, from which r²SCAN relaxed it.", "The values leave out spin–orbit coupling.", "The remaining notes are on the crystal's structure and ground state.", "Without spin–orbit coupling, the gap in r²SCAN of a compound of Pb, Bi or Po can be far wider than the real one, as it is in PbTe and Bi₂Te₃.", "With spin–orbit coupling a gap in r²SCAN is usually too narrow, so it needn't be nearer the real one than the gap without."], "caution": "Some of these results are doubtful; see the notes after them.", "values": {"surface_energy_J_per_m2": null, "ionisation_energy_eV": null, "electron_affinity_eV": null}, "structure": {"cell": {"a": 12.805, "b": 3.916, "c": 9.927, "beta": 127.9}, "sites": [["Ca", "4i", 0.1068, 0, 0.361], ["Bi", "4i", 0.292, 0, 0.8559], ["O", "4i", 0.2901, 0, 0.6406], ["S", "2a", 0, 0, 0], ["S", "4i", 0.3955, 0, 0.2637]], "relaxed_in": "r²SCAN", "starting_structure": "a calculated one, made by putting other elements into a structure from the Materials Project or the Crystallography Open Database and relaxing it with the learned potential PET-OMat", "slab": {"atoms": 18, "thickness_A": 15.7, "surface_cell": {"a": 3.92, "b": 6.7, "gamma": 107.0}}}, "ground_state": {"method": "r²SCAN", "program": "dft", "energy_above_hull_meV_per_atom": 13, "magnetic_order": "none"}, "notes_on_the_results": {"notes": ["More than 3.5 Å below the face, neighbouring atoms move 0.7 Å against each other as the slab relaxes, so it may no longer be a piece of this crystal. So its figures are unreliable, and none is given as a value."], "on_the_method": {"known_error": "None applies, since it gives no value."}}, "run_times": {"this_property": ["The learned potential PET-OMat, first guess at the structure, which DFT may not use (9 atoms): 11 s on 4 vCPUs (AMD EPYC).", "The learned potential PET-OMat, screening and relaxations of candidate slabs, 3 runs (at most 128 atoms): from 51 s (1 face) to 5.5 min (16 faces) on 16 vCPUs (AMD EPYC), summing to 7.3 min.", "r²SCAN relaxation in a fixed cell, 7 runs (cell with vacuum): from 13 s (18 atoms, 10 k-points, 7 steps) to 64 s (54 atoms, 9 k-points, 12 steps) on 16 vCPUs (AMD EPYC), summing to 3.8 min.", "r²SCAN single point, 10 runs: from 8 s (9 atoms, 60 k-points) to 41 s (27 atoms, 12 k-points, cell with vacuum) on 4 vCPUs (AMD EPYC), summing to 3.5 min.", "r²SCAN single point, 4 runs (cell with vacuum): from 16 s (36 atoms, 9 k-points) to 25 s (54 atoms, 9 k-points) on 16 vCPUs (AMD EPYC), summing to 81 s.", "r²SCAN single point with band energies, 3 runs (cell with vacuum): from 34 s (27 atoms, 18 k-points, bands at 32 k-points) to 49 s (54 atoms, 9 k-points, bands at 20 k-points) on 16 vCPUs (AMD EPYC), summing to 2.1 min.", "r²SCAN single point with band energies, 2 runs (9 atoms, bands at 1 k-point): 8 s (60 k-points) and 8 s (54 k-points) on 4 vCPUs (AMD EPYC).", "HSE06 single point with band energies (9 atoms, 60 k-points, bands at 2 k-points): 14 s on 16 vCPUs (AMD EPYC).", "HSE06 single point, 3 runs (cell with vacuum): from 27 s (18 atoms, 8 k-points) to 66 s (27 atoms, 8 k-points) on 16 vCPUs (AMD EPYC), summing to 2.3 min.", "Together these used 4.8 vCPU-hours.", "These runs were for 4 cuts of its faces together."]}}